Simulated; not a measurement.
{"formula": "CsFe3(SeO3)2F6", "space_group": "P-3m1", "property": "effective masses", "method": {"name": "r²SCAN+U without spin–orbit coupling or phonons, as the bare bands' conductivity masses, averaged over each edge's carriers at 300 K", "program": "The DFT code and BoltzTraP2 26.3.1"}, "notes": ["A carrier's mass is the harmonic mean over directions.", "The distance to the next band is the least at one k-point, among the states within 0.1 eV of the edge.", "A density-of-states mass is that of one band with both spins which would hold as many carriers.", "The moments are held in their order, which a real crystal may have lost at 300 K. Another order, even of nearly the same energy, can halve or double a heavy mass.", "Values are capped at 50 mₑ. A heavier mass is only rough, and the interpolation's noise can make it far too light.", "These masses can depend strongly on the U, and with the same U two codes differed by a quarter in one of our tests. Real carriers in such a crystal may hop as small polarons, which are left out.", "The remaining notes are on the crystal's structure and ground state.", "In our tests on oxides, the gap in r²SCAN with a U missed measured ones by 0.5 eV on average, and was about as often too wide as too narrow.", "r²SCAN+U can choose the wrong magnetic order, or give one to a crystal that really has none."], "caution": "Some of these results are doubtful; see the notes after them.", "values": {"electron_mass_mₑ": "over 50", "electron_masses_by_direction_mₑ": {"in the ab plane": 42, "along c": "over 50"}, "electron_density_of_states_mass_mₑ": 20, "effective_density_of_conduction_states_at_300_K_per_cm3": 2.3e+21, "conduction_bottom_at": "Γ", "distance_to_the_next_conduction_band_of_its_spin_eV": 0.0, "distance_to_the_conduction_bottom_of_the_other_spin_eV": 0.17, "hole_mass_mₑ": 1.7, "hole_masses_by_direction_mₑ": {"in the ab plane": 1.2, "along c": "over 50"}, "hole_density_of_states_mass_mₑ": 2.3, "effective_density_of_valence_states_at_300_K_per_cm3": 8.6e+19, "valence_top_at": "Γ", "distance_to_the_next_valence_band_of_its_spin_eV": 0.01, "distance_to_the_valence_top_of_the_other_spin_eV": 0.18}, "structure": {"cell": {"a": 5.48, "c": 10.598}, "sites": [["Cs", "1a", 0, 0, 0], ["Fe", "1b", 0, 0, 0.5], ["Fe", "2d", "1/3", "2/3", 0.2775], ["Se", "2d", "1/3", "2/3", 0.7436], ["O", "6i", 0.4917, 0.5083, 0.8202], ["F", "6i", 0.1667, 0.8333, 0.3947]], "relaxed_in": "r²SCAN+U (U = 2.5 eV on Fe)", "starting_structure": "a calculated one from the Open Quantum Materials Database"}, "ground_state": {"method": "r²SCAN+U", "program": "dft", "energy_above_hull_meV_per_atom": 0, "magnetic_order": "ferrimagnetic", "kind_of_order_is_decided_in_this_method": false}, "notes_on_the_results": {"notes": ["Electrons, whose edge lies at Γ: 41.8 mₑ in the ab plane and over 18000 along c, with a harmonic mean of 63. Their density-of-states mass, that of one band with both spins which would hold as many carriers as all their valleys do, is 20.1 mₑ. At the edge's own wavevector, the next band of its spin lies 0.02 eV higher. Among the states within 0.1 eV of the edge, that vertical distance falls to zero. The other spin's edge lies about 0.17 eV higher.", "Holes, whose edge lies at Γ: 1.17 mₑ in the ab plane and 730 along c, with a harmonic mean of 1.75. Their density-of-states mass, that of one band with both spins which would hold as many carriers as all their valleys do, is 2.28 mₑ. At the edge's own wavevector, the next band of its spin lies 0.02 eV lower. Among the states within 0.1 eV of the edge, that vertical distance falls to about 0.01 eV. The other spin's edge lies about 0.18 eV lower.", "The remaining notes are on the crystal's structure and ground state.", "The magnetic order is undecided, since the lowest states are too close to rank with confidence."], "on_the_method": {"known_error": "We have no test on magnets or on bands as narrow as its electrons', whose masses depend strongly on the functional and the U, and whose real carriers often hop as small polarons."}}, "run_times": {"this_property": ["r²SCAN+U single point with band energies, 6 runs (18 atoms, 196 k-points, spin-polarised): from 11 s (bands at 1 k-point) to 54 s (bands at 320 k-points) on 16 vCPUs (AMD EPYC), summing to 3.1 min.", "BoltzTraP2, band interpolation and Boltzmann transport (18 atoms, 20 bands, 230 irreducible k-points): 8 s on 4 vCPUs (AMD EPYC).", "Together these used 51 vCPU-minutes."]}}